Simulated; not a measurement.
{"material": "amorphous Si₀.₆B₀.₄O₀.₇₂N₀.₇₂ on Ge", "family": "amorphous insulators on silicon, germanium and other cubic channels", "design": {"channel": "Ge", "host": "Si", "guest": "B", "share": 0.4, "nitrogen": 0.5}, "what": "one periodic stack of amorphous Si₀.₆B₀.₄O₀.₇₂N₀.₇₂ and Ge(001), with two interfaces", "formula": "B27Ge88N55O54Si40", "method": "A stack is periodic, with two abrupt interfaces on Ge(001), and has no native oxide, interlayer, hydrogen or fixed charge. The insulator has just enough extra anions to take the electrons of the faces' cut bonds. The insulator was melted and quenched between the faces by the learned potential PET-MAD, with every mass set to 25 u, under restraints that keep the channel whole, its back bonds free of anions, the anions apart and the film unpolarised. Then r²SCAN relaxed it for up to about eight steps at one k-point, with the channel's inner planes held, and lined up the two sides by the potentials at their atoms. The insulator's edges are medians over 6 cells of the glass alone, which PET-MAD quenched and r²SCAN relaxed. They are from PBE0 with 1/ε∞ of exact exchange, in one snapshot of PET-MAD's zero-point and 300 K vibrations. The channel's edges are HSE06's at r²SCAN's lattice, with the valence edge raised as spin–orbit coupling raises r²SCAN's. The code is our DFT code, but for the channel's lattice and spin–orbit shift and the glass's ε∞, which are VASP's.", "check_against_measurements": {"summary": "This method failed its check, against internal photoemission from one group on 12 channels and photoemission from seven groups on silicon. Between channels, a change in the insulator's conduction edge over the channel's valence edge was 0.68 eV off (root mean square), where 0.5 was allowed and predicting no change gives 0.70. A change of insulator was 0.69 eV off for electrons, against 0.64, and 0.87 for holes, against 0.92. Without silica, both were about twice as far off as predicting no change. Against internal photoemission, the conduction edges of insulators other than silica lay 0.5 eV too low on silicon, on average, and 0.5 eV too high on germanium. Barriers for holes were 0.7 eV too high on average, and Al₂O₃'s and HfO₂'s on silicon 0.9 to 2.3 eV too high. Nine of the alloy channels weren't compared, SiGe among them. The channel's gap, which the barrier for electrons subtracts, is unchecked, as are the density, the permittivity and the bonds.", "properties": {}}, "caveats": ["The potential feels no long-range field, and it sets where the ions near the interface end up, and so the interface's dipole. Melting eight pairs again in r²SCAN moved their mean barriers by up to 0.7 eV, and the standard errors leave that out.", "A stack has a gap if r²SCAN gives it over 0.3 eV at its one k-point. The others are averaged in, and the mean is unsound if they are the majority.", "By our own rule, a cell is partly crystallised if its cations' strongest Bragg peak is over half a perfect crystal's. Glassy ones have 0.15 to 0.4 of it, and some lie between.", "The hybrid's gaps of these glasses can miss those of real films by about 2 eV either way. Silica's is 9.9 eV against a measured 8.9 (Afanas'ev and Stesmans, 2000)."], "this_stack": {"electron_barrier_ev": null, "hole_barrier_ev": null, "r2scan_gap_at_one_k_point_ev": 0.012}, "mean_of_all_stacks": {"electron_barrier_ev": null, "hole_barrier_ev": null, "percent_with_a_gap": 10.0}, "partly_crystallised": false, "strongest_bragg_peak_of_the_cations": 0.24, "mean_atom_of_the_channel_faces": {"bonds_to_insulator_anions": 1.75, "bonds_to_insulator_cations": 0.062, "bonds_along_the_face": 0.0, "share_with_under_four_bonds": 0.25}, "largest_force_left_ev_angstrom": 0.165, "quench_ps": 13.8, "structure_from_learned_potential": {"lattice_angstrom": [[11.361, 0.0, 0.0], [0.0, 11.361, 0.0], [0.0, 0.0, 32.995]], "sites_fractional": [["Ge", 0.9723, 0.981, 0.4227], ["Ge", 0.1734, 0.1753, 0.4288], ["Ge", 0.0431, 0.5054, 0.4361], ["Ge", 0.2373, 0.7323, 0.4293], ["Ge", 0.5372, 0.036, 0.4329], ["Ge", 0.7192, 0.2645, 0.4274], ["Ge", 0.4759, 0.4841, 0.4277], ["Ge", 0.7944, 0.7601, 0.4364], ["Ge", 0.1338, 0.3628, 0.3879], ["Ge", 0.3668, 0.1211, 0.3929], ["Ge", 0.121, 0.8675, 0.3859], ["Ge", 0.3753, 0.6282, 0.3851], ["Ge", 0.6013, 0.3724, 0.3808], ["Ge", 0.8657, 0.1401, 0.3876], ["Ge", 0.6377, 0.8727, 0.3931], ["Ge", 0.8876, 0.6146, 0.3909], ["Ge", 0.9991, 0.2544, 0.3442], ["Ge", 0.2525, 0.9955, 0.3458], ["Ge", 0.9971, 0.7423, 0.3439], ["Ge", 0.2501, 0.4979, 0.3444], ["Ge", 0.4846, 0.2376, 0.3429], ["Ge", 0.7496, 0.9999, 0.3458], ["Ge", 0.5063, 0.7563, 0.3464], ["Ge", 0.7487, 0.4986, 0.3462], ["Ge", 0.125, 0.125, 0.3013], ["Ge", 0.375, 0.375, 0.3013], ["Ge", 0.125, 0.625, 0.3013], ["Ge", 0.375, 0.875, 0.3013], ["Ge", 0.625, 0.125, 0.3013], ["Ge", 0.875, 0.375, 0.3013], ["Ge", 0.625, 0.625, 0.3013], ["Ge", 0.875, 0.875, 0.3013], ["Ge", 0.0, 0.0, 0.2582], ["Ge", 0.25, 0.25, 0.2582], ["Ge", 0.0, 0.5, 0.2582], ["Ge", 0.25, 0.75, 0.2582], ["Ge", 0.5, 0.0, 0.2582], ["Ge", 0.75, 0.25, 0.2582], ["Ge", 0.5, 0.5, 0.2582], ["Ge", 0.75, 0.75, 0.2582], ["Ge", 0.125, 0.375, 0.2152], ["Ge", 0.375, 0.125, 0.2152], ["Ge", 0.125, 0.875, 0.2152], ["Ge", 0.375, 0.625, 0.2152], ["Ge", 0.625, 0.375, 0.2152], ["Ge", 0.875, 0.125, 0.2152], ["Ge", 0.625, 0.875, 0.2152], ["Ge", 0.875, 0.625, 0.2152], ["Ge", 0.0, 0.25, 0.1722], ["Ge", 0.25, 0.0, 0.1722], ["Ge", 0.0, 0.75, 0.1722], ["Ge", 0.25, 0.5, 0.1722], ["Ge", 0.5, 0.25, 0.1722], ["Ge", 0.75, 0.0, 0.1722], ["Ge", 0.5, 0.75, 0.1722], ["Ge", 0.75, 0.5, 0.1722], ["Ge", 0.125, 0.125, 0.1291], ["Ge", 0.375, 0.375, 0.1291], ["Ge", 0.125, 0.625, 0.1291], ["Ge", 0.375, 0.875, 0.1291], ["Ge", 0.625, 0.125, 0.1291], ["Ge", 0.875, 0.375, 0.1291], ["Ge", 0.625, 0.625, 0.1291], ["Ge", 0.875, 0.875, 0.1291], ["Ge", 0.0053, 0.9944, 0.084], ["Ge", 0.246, 0.2555, 0.0857], ["Ge", 0.9993, 0.5083, 0.0825], ["Ge", 0.2543, 0.7388, 0.0885], ["Ge", 0.4955, 0.007, 0.0893], ["Ge", 0.7526, 0.2534, 0.0836], ["Ge", 0.5097, 0.4909, 0.0863], ["Ge", 0.7525, 0.7568, 0.0858], ["Ge", 0.1411, 0.3894, 0.0394], ["Ge", 0.3721, 0.1262, 0.0461], ["Ge", 0.1321, 0.8535, 0.0452], ["Ge", 0.3794, 0.6139, 0.0466], ["Ge", 0.6273, 0.3763, 0.0354], ["Ge", 0.8779, 0.1228, 0.0412], ["Ge", 0.6332, 0.9003, 0.0479], ["Ge", 0.8776, 0.6445, 0.0382], ["Ge", 0.9932, 0.2734, 0.0029], ["Ge", 0.2723, 0.9711, 0.0074], ["Ge", 0.037, 0.7368, 0.9893], ["Ge", 0.3232, 0.4579, 0.995], ["Ge", 0.5029, 0.2004, 0.9919], ["Ge", 0.7123, 0.05, 0.9974], ["Ge", 0.4865, 0.773, 0.0152], ["Ge", 0.7042, 0.5671, 0.9984], ["N", 0.7794, 0.3866, 0.4609], ["O", 0.3269, 0.8337, 0.4583], ["O", 0.0482, 0.3573, 0.7372], ["O", 0.6543, 0.1883, 0.6919], ["O", 0.4867, 0.7866, 0.6501], ["B", 0.8865, 0.7147, 0.8607], ["O", 0.0388, 0.1549, 0.7733], ["O", 0.2983, 0.6533, 0.6631], ["O", 0.3937, 0.2399, 0.5237], ["B", 0.9534, 0.8322, 0.8022], ["O", 0.5058, 0.5419, 0.6695], ["Si", 0.834, 0.6939, 0.6948], ["N", 0.7015, 0.732, 0.9186], ["O", 0.2209, 0.1429, 0.9129], ["Si", 0.5299, 0.957, 0.5319], ["O", 0.9599, 0.783, 0.8836], ["N", 0.9915, 0.8704, 0.9592], ["N", 0.5928, 0.2627, 0.5775], ["B", 0.3035, 0.3492, 0.7234], ["B", 0.1605, 0.1441, 0.9495], ["B", 0.5748, 0.3374, 0.6124], ["Si", 0.1479, 0.4989, 0.8598], ["N", 0.5801, 0.8842, 0.9409], ["O", 0.8895, 0.2266, 0.4931], ["Si", 0.2555, 0.8904, 0.6856], ["B", 0.8432, 0.6849, 0.5159], ["N", 0.6744, 0.4849, 0.5308], ["B", 0.2359, 0.5558, 0.6517], ["O", 0.045, 0.2277, 0.8748], ["O", 0.3833, 0.3399, 0.8878], ["B", 0.9798, 0.5174, 0.7985], ["N", 0.0773, 0.2387, 0.9562], ["Si", 0.1196, 0.1037, 0.8796], ["N", 0.9471, 0.7344, 0.6136], ["B", 0.3699, 0.1419, 0.5476], ["Si", 0.3606, 0.344, 0.84], ["O", 0.0249, 0.7751, 0.7749], ["O", 0.8344, 0.8193, 0.6697], ["O", 0.6294, 0.1546, 0.4513], ["O", 0.6063, 0.8822, 0.855], ["N", 0.5716, 0.0885, 0.6236], ["N", 0.8669, 0.753, 0.8202], ["B", 0.8687, 0.8237, 0.6293], ["Si", 0.7865, 0.2277, 0.6834], ["Si", 0.3679, 0.0405, 0.725], ["Si", 0.8813, 0.4703, 0.8707], ["N", 0.1717, 0.0544, 0.8342], ["N", 0.7859, 0.6499, 0.4783], ["N", 0.5706, 0.4452, 0.9062], ["N", 0.8467, 0.2244, 0.7323], ["N", 0.4031, 0.8898, 0.9848], ["B", 0.5517, 0.1397, 0.5866], ["O", 0.5949, 0.55, 0.4541], ["Si", 0.5399, 0.695, 0.7756], ["O", 0.2484, 0.7821, 0.7888], ["N", 0.4932, 0.968, 0.4796], ["Si", 0.1366, 0.1608, 0.5866], ["O", 0.965, 0.9499, 0.8105], ["B", 0.7519, 0.3231, 0.82], ["O", 0.3282, 0.6384, 0.5131], ["Si", 0.1871, 0.1734, 0.675], ["N", 0.8913, 0.8779, 0.4506], ["O", 0.331, 0.213, 0.8285], ["B", 0.6511, 0.4218, 0.8804], ["B", 0.4074, 0.8748, 0.4856], ["Si", 0.1482, 0.8236, 0.7578], ["N", 0.4191, 0.9879, 0.8426], ["N", 0.0384, 0.0053, 0.908], ["O", 0.1621, 0.8069, 0.7089], ["O", 0.1245, 0.5617, 0.6378], ["O", 0.5359, 0.6388, 0.548], ["N", 0.043, 0.1705, 0.6869], ["N", 0.259, 0.4544, 0.8291], ["O", 0.2409, 0.0402, 0.6908], ["O", 0.2561, 0.1176, 0.5616], ["O", 0.7127, 0.638, 0.5842], ["N", 0.7466, 0.3987, 0.8547], ["N", 0.8154, 0.913, 0.6022], ["Si", 0.435, 0.4149, 0.9255], ["Si", 0.9066, 0.2215, 0.5425], ["O", 0.4193, 0.3645, 0.7126], ["N", 0.3698, 0.4358, 0.4665], ["B", 0.6414, 0.5897, 0.5558], ["N", 0.4295, 0.3397, 0.9722], ["O", 0.8843, 0.3842, 0.9875], ["N", 0.1221, 0.6244, 0.9671], ["O", 0.8312, 0.3293, 0.5597], ["N", 0.3988, 0.6295, 0.7794], ["Si", 0.9909, 0.6105, 0.6408], ["Si", 0.413, 0.7049, 0.5445], ["O", 0.7981, 0.9408, 0.9017], ["Si", 0.6709, 0.8717, 0.8978], ["N", 0.0042, 0.4845, 0.8395], ["N", 0.8532, 0.1325, 0.6494], ["Si", 0.6034, 0.5862, 0.7029], ["B", 0.7917, 0.2572, 0.7691], ["O", 0.1845, 0.6256, 0.8819], ["B", 0.7665, 0.8722, 0.5614], ["N", 0.3829, 0.8944, 0.7134], ["Si", 0.0759, 0.0353, 0.7958], ["O", 0.2073, 0.2087, 0.6284], ["Si", 0.1057, 0.3275, 0.5088], ["N", 0.0264, 0.0824, 0.6133], ["N", 0.6644, 0.4265, 0.6123], ["B", 0.1229, 0.4389, 0.7526], ["Si", 0.1934, 0.5635, 0.9283], ["O", 0.8476, 0.1041, 0.56], ["N", 0.5963, 0.6891, 0.9841], ["O", 0.3382, 0.0769, 0.7697], ["O", 0.8559, 0.2743, 0.8055], ["Si", 0.9335, 0.8976, 0.9106], ["N", 0.6739, 0.2912, 0.7859], ["O", 0.865, 0.5364, 0.7865], ["O", 0.8073, 0.3634, 0.6709], ["B", 0.8627, 0.4397, 0.9508], ["Si", 0.3381, 0.4964, 0.7868], ["N", 0.1986, 0.2412, 0.4785], ["N", 0.452, 0.399, 0.8008], ["O", 0.9054, 0.5939, 0.5356], ["Si", 0.6963, 0.3704, 0.5644], ["Si", 0.3589, 0.7484, 0.6332], ["N", 0.3369, 0.5245, 0.9435], ["N", 0.4263, 0.8426, 0.5279], ["N", 0.1457, 0.4293, 0.9056], ["O", 0.4529, 0.1204, 0.6989], ["O", 0.2921, 0.4497, 0.6539], ["B", 0.9792, 0.132, 0.6519], ["Si", 0.8615, 0.6478, 0.58], ["B", 0.771, 0.6274, 0.9168], ["O", 0.9635, 0.6327, 0.6889], ["N", 0.5652, 0.7225, 0.7241], ["B", 0.4855, 0.9561, 0.9588], ["N", 0.2491, 0.4348, 0.7483], ["O", 0.6029, 0.9519, 0.692], ["N", 0.8368, 0.6097, 0.8797], ["O", 0.2709, 0.8631, 0.6384], ["N", 0.7328, 0.5947, 0.6764], ["N", 0.2172, 0.4226, 0.5211], ["N", 0.6085, 0.4952, 0.7418], ["Si", 0.7729, 0.4796, 0.6434], ["Si", 0.8722, 0.0496, 0.6048], ["Si", 0.3145, 0.3236, 0.4958], ["O", 0.0747, 0.5319, 0.7731], ["Si", 0.4283, 0.4252, 0.6677], ["O", 0.2475, 0.2526, 0.7088], ["Si", 0.7965, 0.6631, 0.786], ["O", 0.478, 0.0772, 0.9545], ["Si", 0.5168, 0.8384, 0.6957], ["B", 0.6212, 0.7628, 0.9504], ["N", 0.7836, 0.5422, 0.9499], ["Si", 0.2651, 0.5329, 0.4898], ["B", 0.0721, 0.9676, 0.9495], ["N", 0.4753, 0.0748, 0.557], ["Si", 0.5727, 0.084, 0.6727], ["O", 0.66, 0.657, 0.7995], ["Si", 0.7097, 0.5145, 0.4809], ["Si", 0.5721, 0.3916, 0.7715], ["O", 0.662, 0.9232, 0.5463], ["O", 0.3526, 0.6977, 0.5887], ["N", 0.9999, 0.4015, 0.4794], ["N", 0.0554, 0.2446, 0.5507], ["Si", 0.0485, 0.3208, 0.913], ["N", 0.8268, 0.7784, 0.5433], ["O", 0.8104, 0.7232, 0.742], ["N", 0.4708, 0.8083, 0.8019], ["O", 0.479, 0.3289, 0.637], ["B", 0.3628, 0.747, 0.7923], ["Si", 0.3244, 0.0726, 0.8208], ["N", 0.1592, 0.033, 0.9725], ["B", 0.4963, 0.8987, 0.8336], ["O", 0.1395, 0.9644, 0.7596], ["Si", 0.9972, 0.2254, 0.7335], ["B", 0.889, 0.3427, 0.4776], ["N", 0.8916, 0.5252, 0.6159], ["N", 0.9151, 0.3953, 0.9143], ["N", 0.166, 0.6024, 0.4573]]}, "structure_after_r2scan": {"lattice_angstrom": [[11.361, 0.0, 0.0], [0.0, 11.361, 0.0], [0.0, 0.0, 32.995]], "sites_fractional": [["Ge", 0.9628, 0.9742, 0.4215], ["Ge", 0.1676, 0.1699, 0.4294], ["Ge", 0.042, 0.5022, 0.4362], ["Ge", 0.237, 0.729, 0.4295], ["Ge", 0.5321, 0.037, 0.4329], ["Ge", 0.7162, 0.2619, 0.4275], ["Ge", 0.4722, 0.4803, 0.4277], ["Ge", 0.7851, 0.755, 0.436], ["Ge", 0.1366, 0.3635, 0.3871], ["Ge", 0.3646, 0.1279, 0.3921], ["Ge", 0.1214, 0.867, 0.387], ["Ge", 0.3746, 0.6263, 0.3855], ["Ge", 0.5999, 0.3714, 0.3811], ["Ge", 0.8644, 0.1409, 0.3882], ["Ge", 0.6316, 0.8743, 0.3918], ["Ge", 0.8875, 0.6112, 0.39], ["Ge", 0.0002, 0.2536, 0.3444], ["Ge", 0.2522, 0.9967, 0.346], ["Ge", 0.9968, 0.7429, 0.3444], ["Ge", 0.2494, 0.498, 0.3442], ["Ge", 0.4855, 0.2367, 0.3424], ["Ge", 0.7493, 0.9997, 0.3459], ["Ge", 0.5045, 0.7543, 0.3458], ["Ge", 0.7477, 0.4976, 0.346], ["Ge", 0.125, 0.125, 0.3013], ["Ge", 0.375, 0.375, 0.3013], ["Ge", 0.125, 0.625, 0.3013], ["Ge", 0.375, 0.875, 0.3013], ["Ge", 0.625, 0.125, 0.3013], ["Ge", 0.875, 0.375, 0.3013], ["Ge", 0.625, 0.625, 0.3013], ["Ge", 0.875, 0.875, 0.3013], ["Ge", 0.0, 0.0, 0.2582], ["Ge", 0.25, 0.25, 0.2582], ["Ge", 0.0, 0.5, 0.2582], ["Ge", 0.25, 0.75, 0.2582], ["Ge", 0.5, 0.0, 0.2582], ["Ge", 0.75, 0.25, 0.2582], ["Ge", 0.5, 0.5, 0.2582], ["Ge", 0.75, 0.75, 0.2582], ["Ge", 0.125, 0.375, 0.2152], ["Ge", 0.375, 0.125, 0.2152], ["Ge", 0.125, 0.875, 0.2152], ["Ge", 0.375, 0.625, 0.2152], ["Ge", 0.625, 0.375, 0.2152], ["Ge", 0.875, 0.125, 0.2152], ["Ge", 0.625, 0.875, 0.2152], ["Ge", 0.875, 0.625, 0.2152], ["Ge", 0.0, 0.25, 0.1722], ["Ge", 0.25, 0.0, 0.1722], ["Ge", 0.0, 0.75, 0.1722], ["Ge", 0.25, 0.5, 0.1722], ["Ge", 0.5, 0.25, 0.1722], ["Ge", 0.75, 0.0, 0.1722], ["Ge", 0.5, 0.75, 0.1722], ["Ge", 0.75, 0.5, 0.1722], ["Ge", 0.125, 0.125, 0.1291], ["Ge", 0.375, 0.375, 0.1291], ["Ge", 0.125, 0.625, 0.1291], ["Ge", 0.375, 0.875, 0.1291], ["Ge", 0.625, 0.125, 0.1291], ["Ge", 0.875, 0.375, 0.1291], ["Ge", 0.625, 0.625, 0.1291], ["Ge", 0.875, 0.875, 0.1291], ["Ge", 0.0043, 0.9945, 0.0843], ["Ge", 0.2416, 0.2592, 0.0862], ["Ge", 0.9963, 0.5103, 0.0826], ["Ge", 0.2497, 0.7416, 0.0883], ["Ge", 0.4917, 0.0103, 0.0893], ["Ge", 0.7487, 0.2551, 0.0831], ["Ge", 0.506, 0.4928, 0.0856], ["Ge", 0.7516, 0.7555, 0.0865], ["Ge", 0.1338, 0.3902, 0.0393], ["Ge", 0.3595, 0.1244, 0.0464], ["Ge", 0.1246, 0.8529, 0.0442], ["Ge", 0.3735, 0.6167, 0.0463], ["Ge", 0.6226, 0.3773, 0.0341], ["Ge", 0.8786, 0.1231, 0.0407], ["Ge", 0.6289, 0.8963, 0.0494], ["Ge", 0.8723, 0.6437, 0.0377], ["Ge", 0.9857, 0.2787, 0.0021], ["Ge", 0.2617, 0.972, 0.0065], ["Ge", 0.0245, 0.7396, 0.9888], ["Ge", 0.3085, 0.4665, 0.9946], ["Ge", 0.4785, 0.2072, 0.9918], ["Ge", 0.6977, 0.0608, 0.0065], ["Ge", 0.4789, 0.7772, 0.0152], ["Ge", 0.6946, 0.5711, 0.9978], ["N", 0.7747, 0.3846, 0.4613], ["O", 0.3275, 0.8313, 0.4575], ["O", 0.029, 0.3621, 0.7357], ["O", 0.6382, 0.1875, 0.6897], ["O", 0.4624, 0.792, 0.6482], ["B", 0.8706, 0.7175, 0.8603], ["O", 0.0244, 0.1601, 0.7723], ["O", 0.2806, 0.6513, 0.66], ["O", 0.3848, 0.2353, 0.5246], ["B", 0.9375, 0.8371, 0.8025], ["O", 0.4947, 0.5387, 0.6678], ["Si", 0.8213, 0.6931, 0.6944], ["N", 0.6918, 0.7369, 0.9185], ["O", 0.2084, 0.144, 0.9117], ["Si", 0.5289, 0.952, 0.5308], ["O", 0.9442, 0.7839, 0.8839], ["N", 0.9778, 0.8742, 0.9593], ["N", 0.5856, 0.2579, 0.5769], ["B", 0.2884, 0.3522, 0.7223], ["B", 0.149, 0.1462, 0.9484], ["B", 0.5647, 0.3353, 0.6114], ["Si", 0.1292, 0.5, 0.859], ["N", 0.574, 0.8915, 0.9415], ["O", 0.8859, 0.2242, 0.492], ["Si", 0.2343, 0.8926, 0.6859], ["B", 0.8386, 0.6831, 0.5152], ["N", 0.6633, 0.4826, 0.5303], ["B", 0.2219, 0.5508, 0.6495], ["O", 0.031, 0.2289, 0.8739], ["O", 0.3702, 0.3469, 0.8869], ["B", 0.9635, 0.5206, 0.7976], ["N", 0.0647, 0.2399, 0.9551], ["Si", 0.1066, 0.1056, 0.8787], ["N", 0.9387, 0.7305, 0.6134], ["B", 0.3597, 0.1353, 0.5473], ["Si", 0.3433, 0.3458, 0.8395], ["O", 0.0102, 0.7788, 0.7759], ["O", 0.8261, 0.8179, 0.6689], ["O", 0.6279, 0.151, 0.4513], ["O", 0.5915, 0.8842, 0.8553], ["N", 0.5585, 0.085, 0.6219], ["N", 0.8509, 0.7583, 0.8202], ["B", 0.8619, 0.8212, 0.6286], ["Si", 0.7713, 0.2264, 0.6822], ["Si", 0.3494, 0.0449, 0.7233], ["Si", 0.8638, 0.471, 0.8696], ["N", 0.1574, 0.0565, 0.8329], ["N", 0.7786, 0.6483, 0.4782], ["N", 0.5573, 0.4526, 0.9063], ["N", 0.8303, 0.2242, 0.7309], ["N", 0.3973, 0.8955, 0.985], ["B", 0.5426, 0.1367, 0.5848], ["O", 0.591, 0.5486, 0.4534], ["Si", 0.5248, 0.6799, 0.7727], ["O", 0.2351, 0.7896, 0.7887], ["N", 0.4896, 0.9672, 0.4792], ["Si", 0.1273, 0.1583, 0.5864], ["O", 0.9482, 0.9556, 0.81], ["B", 0.7343, 0.3296, 0.8175], ["O", 0.3251, 0.6359, 0.5113], ["Si", 0.1715, 0.1774, 0.6743], ["N", 0.8806, 0.8733, 0.4488], ["O", 0.3206, 0.2116, 0.8305], ["B", 0.6339, 0.4266, 0.8791], ["B", 0.4109, 0.8668, 0.4845], ["Si", 0.1324, 0.827, 0.7583], ["N", 0.4069, 0.9855, 0.8372], ["N", 0.0274, 0.006, 0.9074], ["O", 0.1436, 0.8074, 0.7093], ["O", 0.1088, 0.5511, 0.6373], ["O", 0.5119, 0.6137, 0.5573], ["N", 0.0278, 0.1759, 0.6858], ["N", 0.2391, 0.4526, 0.8283], ["O", 0.2216, 0.0431, 0.6904], ["O", 0.2469, 0.1118, 0.5618], ["O", 0.7029, 0.6408, 0.582], ["N", 0.7281, 0.4015, 0.853], ["N", 0.8107, 0.911, 0.6011], ["Si", 0.4208, 0.4217, 0.9246], ["Si", 0.8992, 0.2191, 0.5415], ["O", 0.4054, 0.3666, 0.7118], ["N", 0.3656, 0.4312, 0.4664], ["B", 0.627, 0.5815, 0.558], ["N", 0.4114, 0.3445, 0.9711], ["O", 0.877, 0.3897, 0.9872], ["N", 0.1108, 0.6274, 0.9669], ["O", 0.8217, 0.3264, 0.5581], ["N", 0.3773, 0.6299, 0.7799], ["Si", 0.9778, 0.6057, 0.6407], ["Si", 0.4051, 0.6976, 0.5454], ["O", 0.7868, 0.9463, 0.9008], ["Si", 0.6602, 0.8753, 0.8974], ["N", 0.9868, 0.4852, 0.8384], ["N", 0.8399, 0.1331, 0.648], ["Si", 0.5859, 0.5931, 0.7013], ["B", 0.7746, 0.2619, 0.7671], ["O", 0.168, 0.6269, 0.8806], ["B", 0.7647, 0.8723, 0.5601], ["N", 0.3634, 0.8987, 0.7125], ["Si", 0.0591, 0.0396, 0.7948], ["O", 0.1958, 0.2099, 0.6277], ["Si", 0.0998, 0.3247, 0.5087], ["N", 0.0154, 0.0828, 0.613], ["N", 0.6518, 0.4271, 0.6101], ["B", 0.105, 0.4425, 0.7511], ["Si", 0.1784, 0.5664, 0.927], ["O", 0.8401, 0.1015, 0.5587], ["N", 0.5889, 0.6946, 0.9842], ["O", 0.3226, 0.086, 0.7678], ["O", 0.8369, 0.2763, 0.804], ["Si", 0.9212, 0.8999, 0.9103], ["N", 0.6581, 0.3048, 0.782], ["O", 0.849, 0.5412, 0.7857], ["O", 0.7865, 0.3628, 0.67], ["B", 0.8511, 0.4425, 0.9502], ["Si", 0.3159, 0.4971, 0.7859], ["N", 0.1929, 0.237, 0.4787], ["N", 0.4312, 0.3997, 0.7997], ["O", 0.8981, 0.5912, 0.5352], ["Si", 0.6872, 0.3674, 0.5632], ["Si", 0.3346, 0.7529, 0.6314], ["N", 0.3218, 0.5298, 0.9425], ["N", 0.4402, 0.8279, 0.5253], ["N", 0.129, 0.4321, 0.9052], ["O", 0.4339, 0.1223, 0.6958], ["O", 0.2824, 0.4468, 0.6512], ["B", 0.9659, 0.1344, 0.651], ["Si", 0.8523, 0.6471, 0.5792], ["B", 0.7591, 0.6305, 0.9162], ["O", 0.9488, 0.6277, 0.6887], ["N", 0.5452, 0.727, 0.7217], ["B", 0.4799, 0.9625, 0.9595], ["N", 0.2313, 0.4374, 0.7465], ["O", 0.584, 0.953, 0.6906], ["N", 0.8217, 0.6113, 0.8789], ["O", 0.245, 0.8649, 0.6387], ["N", 0.7181, 0.5936, 0.6766], ["N", 0.2121, 0.4197, 0.5207], ["N", 0.5745, 0.5224, 0.7461], ["Si", 0.7577, 0.4801, 0.6426], ["Si", 0.8629, 0.0492, 0.604], ["Si", 0.309, 0.3201, 0.4959], ["O", 0.0593, 0.5351, 0.7723], ["Si", 0.4168, 0.4225, 0.6662], ["O", 0.2337, 0.2545, 0.7081], ["Si", 0.7813, 0.6687, 0.7857], ["O", 0.471, 0.0846, 0.9549], ["Si", 0.4953, 0.8413, 0.6941], ["B", 0.6139, 0.7684, 0.9505], ["N", 0.7732, 0.5459, 0.9496], ["Si", 0.2611, 0.5291, 0.4895], ["B", 0.0606, 0.9698, 0.9492], ["N", 0.4665, 0.0674, 0.5562], ["Si", 0.5554, 0.0838, 0.6716], ["O", 0.6464, 0.664, 0.7999], ["Si", 0.7039, 0.5126, 0.4811], ["Si", 0.5507, 0.4015, 0.7707], ["O", 0.6628, 0.9276, 0.5447], ["O", 0.3258, 0.7124, 0.5856], ["N", 0.9959, 0.399, 0.4786], ["N", 0.0477, 0.2418, 0.5503], ["Si", 0.0327, 0.3222, 0.9121], ["N", 0.8248, 0.7777, 0.5422], ["O", 0.7955, 0.7263, 0.7411], ["N", 0.4597, 0.8028, 0.8007], ["O", 0.4708, 0.3247, 0.6366], ["B", 0.348, 0.7488, 0.7916], ["Si", 0.3085, 0.0748, 0.8186], ["N", 0.1481, 0.0361, 0.972], ["B", 0.4853, 0.8937, 0.8314], ["O", 0.1228, 0.9681, 0.7588], ["Si", 0.9807, 0.2292, 0.7325], ["B", 0.8847, 0.3408, 0.4772], ["N", 0.8763, 0.5237, 0.6154], ["N", 0.8981, 0.3951, 0.9134], ["N", 0.1635, 0.5987, 0.4567]]}, "definitions": "The barrier for holes is the channel's valence edge less the insulator's, and that for electrons is the insulator's conduction edge less the channel's. By our own rule, the glass's valence edge passes over one filled level for every 20 anions, which in oxides usually puts it 0.2 to 0.7 eV under the highest, and with nitrogen can put it further. Its conduction edge passes over up to as many empty levels that are spread over fewer than ten atoms.", "notes_on_the_results": {"why_null": "Most of this design's stacks have no gap, so charge can cross their interfaces and pin the line-up. The mean barriers are left null, as are those of each stack with no gap."}, "run_times": ["r²SCAN and HSE06 on the channel's crystal in our DFT code (8 atoms): 44 s on 16 vCPUs (Intel Xeon).", "melt, quench and vibrations of the glass with PET-MAD, 6 runs (134 atoms): 2,565 to 3,136 s each on 4 vCPUs (AMD EPYC).", "r²SCAN relaxation of the glass in our DFT code, 6 runs (134 atoms): 119 to 272 s each on 16 vCPUs (AMD EPYC).", "levels of the glass in our DFT code, once with HSE06 and twice with dielectric-dependent PBE0, 6 runs (134 atoms): 158 to 208 s each on 16 vCPUs (AMD EPYC).", "melt and quench of the insulator on the channel with PET-MAD, 10 runs (264 atoms): 632 to 1,518 s each on 16 vCPUs (AMD EPYC, Intel Xeon).", "r²SCAN relaxation of the stack in our DFT code, 10 runs (264 atoms): 298 to 759 s each on 16 vCPUs (AMD EPYC, Intel Xeon)."]}